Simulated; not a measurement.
{"formula": "RbTl2PuCl8", "space_group": "P2/m", "property": "relaxed structure and formation energy", "method": {"name": "r²SCAN+rVV10", "program": "dft", "known_error": "On compounds of Pa to Cm in our tests, with or without rVV10, it missed over 50 measured formation enthalpies by 0.07 to 0.08 eV per atom and 147 volumes by 2.2% on average."}, "notes": ["A learned potential took the relaxation's first steps, and DFT finished it. No distortion of lower symmetry was looked for, except any that an order of spins or orbitals brings, so the crystal may be unstable against one.", "The values with spin–orbit coupling rest on a further run, with no atom moved and the spins started along c. All the others leave it out. With Pa to Cm we haven't tested the coupling's effect on the formation energy against measurement, and it can differ much between functionals and between programs.", "The hull is built from a list of measured and predicted phases of these elements, in the same method. Most of those were relaxed by a learned potential and then loosely by DFT, which in a few left the potential's cell as it was.", "In our tests the cohesive energies of Th to Cm missed by up to 1 eV per atom.", "Without spin–orbit coupling, which lowers free atoms of Tl, Pb, Bi and Po, the cohesive energy is too high.", "The density takes Pu's mass number as 244.", "A label such as Cl1 counts that element's sites, in the structure's order.", "The formation energy is relative to bcc Rb, hcp Tl, distorted δ-Pu (not its usual form, antiferromagnetic in r²SCAN+rVV10, unlike the real metal) and Cl₂ molecules.", "Our list of phases has no other structure of this formula, so none was compared.", "A partly filled 5f shell has several states in r²SCAN, and a calculation can end in one that is up to 0.1 eV per atom above the lowest, with another gap and another ranking of the magnetic orders.", "The moments on plutonium are the spins alone, without the orbital moment, which opposes the spin and is usually as large or larger. The real moments on plutonium, and their order, may be quite different, or they may vanish.", "Plutonium has no stable isotope, so this crystal is radioactive.", "r²SCAN+rVV10 can give a metal moments that are too large, or that the real one lacks, and can choose the wrong order."], "caution": "Some of these results are doubtful; see the notes after them.", "structure": {"cell": {"a": 5.756, "b": 9.371, "c": 7.208, "beta": 108.18}, "sites": [["Rb", "1a", 0, 0, 0], ["Tl", "2l", 0.5, 0.2388, 0.5], ["Pu", "1b", 0, 0.5, 0], ["Cl", "2m", 0.4222, 0, 0.7192], ["Cl", "2n", 0.4525, 0.5, 0.2217], ["Cl", "4o", 0.0373, 0.2984, 0.761]], "relaxed_in": "r²SCAN+rVV10", "before_relaxation": {"source": "a calculated one from the Alexandria database", "space_group": "P2/m", "cell": {"a": 6.305, "b": 9.507, "c": 7.954, "beta": 112.39}, "sites": [["Rb", "1a", 0, 0, 0], ["Tl", "2l", 0.5, 0.2322, 0.5], ["Pu", "1b", 0, 0.5, 0], ["Cl", "2m", 0.4551, 0, 0.7225], ["Cl", "2n", 0.4242, 0.5, 0.1966], ["Cl", "4o", 0.0385, 0.3068, 0.7875]]}}, "values": {"formation_energy_eV_per_atom": -1.68, "energy_above_hull_meV_per_atom": 108, "cohesive_energy_eV_per_atom": 3.32, "band_gap_eV": 0.0, "states_at_fermi_level_per_eV_per_atom": 0.08, "unenhanced_sommerfeld_coefficient_mJ_per_K2_per_mol_of_atoms": 0.19, "density_g_per_cm3": 4.59, "volume_Å3_per_atom": 30.79, "magnetic_order": "antiferromagnetic", "kind_of_order_is_decided_in_this_method": false, "net_moment_μB_per_formula_unit": 0.0, "formation_energy_with_spin_orbit_eV_per_atom": -1.664, "band_gap_with_spin_orbit_eV": 0.0, "states_at_fermi_level_with_spin_orbit_per_eV_per_atom": 0.08, "dimensions_of_bonding": 3, "is_polar": false, "nearest_neighbours_Å": {"Pu–Cl": 2.6, "Tl–Cl": 2.85, "Rb–Cl": 3.31}, "neighbours": {"Rb": "8 Cl (2 at 3.31, 4 at 3.33 and 2 at 3.62 Å)", "Tl": "6 Cl (2 at 2.85, 2 at 3.12 and 2 at 3.13 Å) [2 more Cl at 3.75 Å]", "Pu": "6 Cl (2 at 2.60 and 4 at 2.61 Å) [PuCl₆ octahedron, angles 82 to 98°]", "Cl1": "2 Tl at 2.85 Å (103° apart) and 2 Rb at 3.31 and 3.62 Å", "Cl2": "1 Pu at 2.60 Å and 2 Tl at 3.12 Å", "Cl3": "1 Pu at 2.61 Å, 1 Tl at 3.13 Å and 1 Rb at 3.33 Å"}, "lowest_mixture_of_other_formulas": [{"formula": "Rb2PuCl6", "space_group": "P6_3mc", "share_of_atoms": 0.375, "formation_energy_eV_per_atom": -2.293, "structure_is_from": "the Materials Project"}, {"formula": "Tl2PuCl6", "space_group": "P2_1/c", "share_of_atoms": 0.375, "formation_energy_eV_per_atom": -1.772, "structure_is_by_analogy": true}, {"formula": "Tl2Cl3", "space_group": "Pnma", "share_of_atoms": 0.139, "formation_energy_eV_per_atom": -1.147, "structure_is_from": "the Materials Project"}, {"formula": "TlCl3", "space_group": "C2/m", "share_of_atoms": 0.111, "formation_energy_eV_per_atom": -0.939, "structure_is_from": "the Materials Project"}], "energy_above_that_mixture_meV_per_atom": 108}, "notes_on_the_results": {"notes": ["The states at the Fermi level are averaged over about 0.1 eV. Its bands overlap so little that this average may be what gives it most of them, so they and the Sommerfeld coefficient are only rough.", "Through its 6 Cl, Tl shares edges with 2 Tl and 2 Pu. Through its 6 Cl, Pu shares edges with 4 Tl. That count leaves out Rb.", "The crystal's strongest bonds, judged by their lengths, formed layers before its relaxation, and now form a three-dimensional network. A bond that joins them, Rb–Cl, has shortened from 4.23 to 3.62 Å.", "The magnetic order is undecided, since the lowest states are too close to rank with confidence.", "Any gap is under 0.05 eV, as the valence and conduction bands touch or nearly do. They are at most 0.03 eV apart. r²SCAN puts the filled 5f levels of plutonium too high and the empty ones too low, which can close a gap. Such salts are usually insulators, so the real crystal may well have a gap.", "With spin–orbit coupling any gap is at most 0.02 eV."]}, "run_times": {"relaxation_and_ground_state": ["The learned potential PET-OMat, first guess at the structure, which DFT may not use (12 atoms): 13 s on 4 vCPUs (AMD EPYC).", "r²SCAN+rVV10 single point (12 atoms, 20 k-points, spin-polarised): 2.7 min on 4 vCPUs (Intel Xeon).", "r²SCAN+rVV10 single point, 22 runs (spin-polarised): from 20 s (12 atoms, 56 k-points, light settings) to 3.7 min (48 atoms, 15 k-points, light settings) on 16 vCPUs, summing to 29 min.", "r²SCAN+rVV10 relaxation, 2 runs (12 atoms, spin-polarised): 4.6 min (96 k-points, 7 steps) and 8.9 min (90 k-points, 15 steps) on 16 vCPUs (Intel Xeon).", "r²SCAN+rVV10 single point with band energies, 2 runs (24 atoms, 144 k-points, spin-polarised): 3.3 min (bands at 21 k-points) and 6.1 min (bands at 126 k-points) on 16 vCPUs (Intel Xeon).", "r²SCAN+rVV10 single point with density of states (24 atoms, 30 k-points, 240-point k-mesh for the density of states, spin-polarised): 1.9 min on 16 vCPUs (Intel Xeon).", "r²SCAN+rVV10+SOC single point with density of states (24 atoms, 30 k-points, 240-point k-mesh for the density of states): 53 min on 16 vCPUs (Intel Xeon).", "r²SCAN+rVV10+SOC single point with band energies (24 atoms, 30 k-points, bands at 10 k-points): 15 min on 16 vCPUs (Intel Xeon).", "Together these used 33 vCPU-hours."]}}